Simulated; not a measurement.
{"formula": "YCo3GeB", "space_group": "P6/mmm", "property": "relaxed structure and formation energy", "method": {"name": "r²SCAN", "program": "dft", "known_error": "On magnetic metals in our tests, it missed measured formation enthalpies by 0.08 eV per atom and volumes by 2% on average. Its competing phases and elements may have used any of our builds. Put on one zero, their energies agreed within 0.13 meV per atom in nine of ten, but about one magnetic run in fifty ended in another state."}, "notes": ["A learned potential took the relaxation's first steps, and DFT finished it. No distortion of lower symmetry was looked for, except any that an order of spins or orbitals brings, so the crystal may be unstable against one.", "The hull is built from a list of measured and predicted phases of these elements, in the same method. Most of those were relaxed by a learned potential and then loosely by DFT, which in a few left the potential's cell as it was.", "In our tests the cohesive energies of 22 transition metals missed by 0.4 eV per atom on average, and a compound carries its elements' errors in proportion.", "The states at the Fermi level are averaged over about 0.1 eV.", "A label such as Y1 counts that element's sites, in the structure's order.", "Our list of phases has no other structure of this formula, so none was compared.", "r²SCAN puts the magnetic metals Cr, Fe and Co too low in energy beside many of their compounds, so one that has been made can seem unstable, most of all where that element is among its competing phases. In our tests, the formation energies of CoSb, Co₂P, Zr₂Co, HfCo₂, FeGe, FeSi and Cr₃Si lay about 0.1 to 0.2 eV per atom above measured ones, but those of Pt's alloys with Cr or Fe (CrPt₃, FePt, FePt₃ and Fe₃Pt) lay about as far below."], "caution": "Some of these results are doubtful; see the notes after them.", "structure": {"cell": {"a": 5.151, "c": 6.495}, "sites": [["Y", "1a", 0, 0, 0], ["Y", "1b", 0, 0, 0.5], ["Co", "6i", 0.5, 0, 0.2906], ["Ge", "2c", "1/3", "2/3", 0], ["B", "2d", "1/3", "2/3", 0.5]], "relaxed_in": "r²SCAN", "before_relaxation": {"source": "a calculated one, made by putting other elements into a structure from the Materials Project or the Crystallography Open Database and relaxing it with the learned potential PET-OMat", "space_group": "P6/mmm", "cell": {"a": 5.179, "c": 6.558}, "sites": [["Y", "1a", 0, 0, 0], ["Y", "1b", 0, 0, 0.5], ["Co", "6i", 0.5, 0, 0.2927], ["Ge", "2c", "1/3", "2/3", 0], ["B", "2d", "1/3", "2/3", 0.5]]}}, "values": {"formation_energy_eV_per_atom": -0.425, "energy_above_hull_meV_per_atom": 26, "cohesive_energy_eV_per_atom": 5.15, "band_gap_eV": 0.0, "states_at_fermi_level_per_eV_per_atom": 0.32, "unenhanced_sommerfeld_coefficient_mJ_per_K2_per_mol_of_atoms": 0.76, "density_g_per_cm3": 7.77, "volume_Å3_per_atom": 12.44, "magnetic_order": "antiferromagnetic", "kind_of_order_is_decided_in_this_method": false, "net_moment_μB_per_formula_unit": 0.0, "dimensions_of_bonding": 3, "is_polar": false, "nearest_neighbours_Å": {"Co–B": 2.02, "Co–Ge": 2.4, "Y–Co": 2.91, "Y–Ge": 2.97}, "neighbours": {"Y1": "6 Ge at 2.97 Å, 12 Co at 3.19 Å and 2 Y at 3.25 Å", "Y2": "12 Co at 2.91 Å, 6 B at 2.97 Å and 2 Y at 3.25 Å", "Co": "2 B at 2.02 Å (95° apart), 2 Ge at 2.40 Å, 5 Co (4 at 2.58 and 1 at 2.72 Å) and 4 Y (2 at 2.91 and 2 at 3.19 Å)", "Ge": "6 Co at 2.40 Å, 3 Ge at 2.97 Å and 3 Y at 2.97 Å", "B": "6 Co at 2.02 Å and 3 Y at 2.97 Å"}, "lowest_mixture_of_other_formulas": [{"formula": "YCo2B2", "space_group": "I4/mmm", "share_of_atoms": 0.417, "formation_energy_eV_per_atom": -0.526, "structure_is_from": "the Materials Project"}, {"formula": "YCo2Ge2", "space_group": "I4/mmm", "share_of_atoms": 0.417, "formation_energy_eV_per_atom": -0.557, "structure_is_from": "the Materials Project"}, {"formula": "Co", "share_of_atoms": 0.167}], "energy_above_that_mixture_meV_per_atom": 26}, "notes_on_the_results": {"notes": ["The formation energy is relative to hcp Y (ferromagnetic in r²SCAN, unlike the real metal; the moments lower that metal by about 40 meV per Y atom), ferromagnetic fcc Co (lower in r²SCAN than its usual form), diamond Ge and α-rhombohedral B.", "The magnetic order is undecided, since the lowest states are too close to rank with confidence. DFT often gives a metal weak moments that the real one lacks, so this one's may not be real."]}, "run_times": {"relaxation_and_ground_state": ["The learned potential PET-OMat, first guess at the structure, which DFT may not use (12 atoms): 10 s on 4 vCPUs (Intel Xeon).", "r²SCAN single point, 5 runs (12 atoms): from 10 s (384 k-points, light settings) to 31 s (384 k-points, spin-polarised, light settings) on 4 vCPUs (AMD EPYC), summing to 97 s.", "r²SCAN single point, 9 runs (spin-polarised): from 11 s to 33 s (both of those: 12 atoms, 384 k-points, light settings) on 16 vCPUs (AMD EPYC), summing to 3.3 min.", "r²SCAN relaxation, 4 runs: from 12 s (12 atoms, 800 k-points, 4 steps) to 60 s (24 atoms, 400 k-points, spin-polarised, 5 steps) on 16 vCPUs (AMD EPYC), summing to 1.8 min.", "r²SCAN single point with band energies (24 atoms, 400 k-points, bands at 87 k-points, spin-polarised): 50 s on 16 vCPUs (AMD EPYC).", "Together these used 1.7 vCPU-hours."]}}